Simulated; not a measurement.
{"formula": "Mg3IrIn3", "space_group": "P6_3/mmc", "property": "electron–phonon coupling and superconductivity", "method": {"name": "An attempt at harmonic phonons and their coupling to the electrons by linear response in PBEsol, with spin–orbit coupling", "program": "dft", "known_error": "In our tests on 11 heavy superconductors it gave 0.4 to 3.4 times the measured transition temperatures, and typically 0.8 times."}, "notes": ["The second relaxation has no spin–orbit coupling.", "It's in PBEsol since we don't run r²SCAN's linear response with spin–orbit coupling."], "values": {"electron_phonon_coupling_lambda": null, "superconducting_temperature_K": null}, "structure": {"cell": {"a": 8.668, "c": 4.454}, "sites": [["Mg", "6h", 0.5571, 0.1142, 0.25], ["Ir", "2c", "1/3", "2/3", 0.25], ["In", "6h", 0.1489, 0.2978, 0.25]], "relaxed_in": "r²SCAN", "starting_structure": "a calculated one from the Alexandria database"}, "ground_state": {"method": "r²SCAN", "program": "dft", "energy_above_hull_meV_per_atom": 20, "magnetic_order": "none"}, "notes_on_the_results": {"notes": ["No value is given. Its phonons are real at the calculated wavevectors but come out imaginary between them, as they do in a crystal that is nearly unstable, or on a mesh that is too coarse. One such is 3.0i meV, which may be a real instability or the interpolation's fault. There were 2 runs, in which the phonons' mesh, the k-points and the Fermi surface's mesh stood for supercells of the following widths. At 13, 27 and 80 Å, a calculated phonon was imaginary, at 0.7i meV. At 17, 34 and 103 Å, some phonons came out imaginary between the calculated wavevectors. No larger mesh was tried, by our limits on a calculation's memory and time. For the linear response, the crystal was first relaxed again in PBEsol, where its volume is 2.0% smaller."]}, "run_times": {"this_property": ["PBEsol single point, 2 runs (14 atoms): 10 s (45 k-points) and 25 s (396 k-points) on 4 vCPUs (Intel Xeon).", "PBEsol relaxation (14 atoms, 225 k-points, 6 steps): 11 s on 16 vCPUs (Intel Xeon).", "PBEsol+SOC DFPT electron–phonon coupling with its ground state, Boltzmann resistivity and Eliashberg equations, completed despite an imaginary phonon, 2 runs (14 atoms): 52 min (96 k-points, 12-point q-mesh, 2,592-point fine k- and q-mesh) and 63 min (128 k-points, 16-point q-mesh, 3,456-point fine k- and q-mesh) on 60 vCPUs (Intel Xeon).", "Together these used 115 vCPU-hours."]}}